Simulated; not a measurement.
{"formula": "K6U5O15(AsO4)2", "space_group": "P2_1/c", "property": "refractive index and optical absorption", "method": {"name": "r²SCAN by independent particles, moved to HSE06's gap, without excitons, local fields, phonons or spin–orbit coupling", "program": "dft", "known_error": "In our tests on 54 crystals with direct gaps over 1.2 eV, it missed the refractive index measured below the gap by 3% on average, while Abbe numbers were about a quarter too high, and absorption near the edge was often only half the measured."}, "notes": ["The onsets share the error of HSE06's gap.", "The remaining notes are on the crystal's structure and ground state.", "Where empty 5f levels set the gap, that in r²SCAN can be far narrower than a hybrid functional's, and we haven't tested it against measurement.", "With spin–orbit coupling a gap in r²SCAN is usually too narrow, so it needn't be nearer the real one than the gap without."], "caution": "Some of these results are doubtful; see the notes after them.", "values": {"refractive_index_at_long_wavelengths": 1.82, "electronic_permittivity": 3.32, "refractive_index_at_589_nm": 1.86, "refractive_index_at_589_nm_by_polarisation": {"along c": 1.83, "along b": 1.88, "perpendicular to the bc plane": 1.89}, "birefringence_at_long_wavelengths": 0.078, "birefringence_at_589_nm": 0.059, "abbe_number": 26, "onset_of_direct_absorption_at_1_per_μm_eV": 3.88, "onset_above_band_gap_eV": 0.07, "onset_of_direct_absorption_at_10_per_μm_eV": 4.62, "direct_absorption_at_589_nm_per_μm": 0, "efficiency_of_an_ideal_solar_cell_0.5_μm_thick_by_direct_absorption_percent": 0.1}, "structure": {"cell": {"a": 6.891, "b": 24.806, "c": 7.148, "beta": 98.89}, "sites": [["K", "4e", 0.2424, 0.2121, 0.697], ["K", "4e", 0.37, 0.1152, 0.2312], ["K", "4e", 0.4552, 0.0405, 0.7345], ["U", "2a", 0, 0, 0], ["U", "4e", 0.0935, 0.5814, 0.016], ["U", "4e", 0.1544, 0.644, 0.5304], ["As", "4e", 0.2865, 0.705, 0.0469], ["O", "2c", 0, 0, 0.5], ["O", "4e", 0.0634, 0.5721, 0.3278], ["O", "4e", 0.1021, 0.5685, 0.7007], ["O", "4e", 0.1061, 0.16, 0.9916], ["O", "4e", 0.161, 0.1074, 0.5337], ["O", "4e", 0.1577, 0.7377, 0.5295], ["O", "4e", 0.1934, 0.6652, 0.8571], ["O", "4e", 0.209, 0.6634, 0.2127], ["O", "4e", 0.2593, 0.022, 0.025], ["O", "4e", 0.3531, 0.5586, 0.0638], ["O", "4e", 0.4186, 0.6313, 0.5674], ["O", "4e", 0.472, 0.2121, 0.4213]], "relaxed_in": "r²SCAN", "starting_structure": "a measured one from the Crystallography Open Database"}, "ground_state": {"method": "r²SCAN", "program": "dft", "energy_above_hull_meV_per_atom": 0, "magnetic_order": "none"}, "notes_on_the_results": {"notes": ["Every transition is moved up by 1.72 eV, which makes the least direct gap 3.85 eV, as in HSE06. The band gap in HSE06 is 3.81 eV, and without phonons nothing is absorbed between the two.", "The transition across r²SCAN's least direct gap, at Γ, is weak: its Kane energy 2|p|²/m is 0.02 eV, as a mean over polarisations. Several states lie at each end, and the Kane energy is summed over those at one end. The first transition at that point whose mean Kane energy is 1 eV or more lies 0.80 eV higher.", "Some polarisation reaches 1 per μm at 3.86 eV, and at 4.45 eV all of them do, a spread of 0.59 eV. The first polarisation lies along b and the last nearly perpendicular to the bc plane, 90° apart.", "Up to 11 eV, the mean ε₂, smoothed by 0.1 eV, has peaks of 3.4 at 5.0 eV, 1.5 at 6.6 eV, 2.9 at 8.9 eV and 4.1 at 10.8 eV.", "With an empty 5f shell, the real absorption can begin far under HSE06's gap. UO₃'s begins about 1 eV under it (Wei et al., Chem. Sci. 16, 6744, 2025), and uranyl salts absorb from 2.5 eV (Skrodzki et al., Sci. Rep. 8, 11629, 2018), though our HSE06 gives UO₂F₂ a gap of 5.0 eV. If p, d or f levels of uranium form a band edge, spin–orbit coupling mixes them, which can brighten a weak or forbidden transition, though not one that parity forbids, and can shrink the spread between polarisations. r²SCAN misplaces the f levels of uranium, so the transitions from or to them are unreliable.", "Spin–orbit coupling, which is left out, narrows the band gap by 0.38 eV, and may move the onsets by as much.", "A uranyl group also absorbs light from about 2.5 eV (Skrodzki et al., 2018, Sci. Rep. 8, 11629), by an excitation within the group, which a band gap leaves out.", "The remaining notes are on the crystal's structure and ground state.", "The ground state's band edges weren't searched for again with spin–orbit coupling, so its gap with that may be too wide."]}, "run_times": {"this_property": ["HSE06 single point with band energies (72 atoms, 6 k-points, bands at 6 k-points): 12 min on 32 vCPUs (AMD EPYC).", "r²SCAN single point with independent-particle optics (72 atoms, 16 k-points, 654 bands, k·p interpolation between the k-points): 2.6 min on 16 vCPUs (AMD EPYC).", "r²SCAN single point with independent-particle optics (72 atoms, 16 k-points, 1 k-point for the optics, 227 empty bands): 2.2 min on 16 vCPUs (AMD EPYC).", "Together these used 7.8 vCPU-hours."]}}